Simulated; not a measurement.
{"series": "Permittivity and gap: rutile TiO₂ with 1 Hf for Ti in 8 formula units, as a (hkl) film at 0% biaxial strain", "what_changes": "the film's plane", "about": "These values are gathered from the members' own records, and the series may have further members that aren't given here. A pair of members is compared in the methods that have both. The methods disagree on it if two put it in opposite orders, each by more than any stated margin, and it's otherwise too close to tell if one is within that margin. Signs are counted likewise. A percentage is null where the mean size is within the margin. Agreement between methods doesn't show that they're right.", "quantities": [{"quantity": "1000 over the static permittivity normal to the film", "methods_and_checks": ["DFT in VASP at 0 K, in small ordered cells, from structures that the learned potential PET-MAD proposed. Each functional has its own relaxations. A ferroelectric cell's permittivity is that of one frozen domain. So a dopant or strain that makes it more polar can lower it here, and yet raise it at room temperature, by bringing the Curie point nearer. No such permittivity has a check against measurements. Of the checks against measurements that bear on such cells, r²SCAN+rVV10 passed 1 and missed 4, as the members' records say. It missed the check of changes with doping and alloying. A doped cell is one arrangement in one shape of cell, either of which can decide the sign of a change. Undoped rutile TiO₂ is much too soft here. Its permittivity in r²SCAN+rVV10 is about 270 along a and 440 along c, against a measured 90 and 167 at room temperature, and 115 and 251 at 4 K (Samara and Peercy). So it probably turns polar too readily with strain or dopants. In PBEsol even the stress-free crystal distorts, by its vibration at (½, ½, ¼), which the real one doesn't."], "members": [{"member": "(001)", "r²SCAN+rVV10": 4.1, "PBEsol": 3.1, "LDA": 4.5}, {"member": "(110)", "note": "Its own record lists a doubt.", "r²SCAN+rVV10": 5.5, "PBEsol": 4.1, "LDA": 7.2}], "agreement": {"margin": 0.3, "all methods": {"on_each_member's_sign": {"agree": 2, "disagree": 0}, "on_each_pair's_order": {"agree": 1, "disagree": 0}}, "PBEsol against r²SCAN+rVV10": {"on_each_member's_sign": {"agree": 2, "disagree": 0}, "on_each_pair's_order": {"agree": 1, "disagree": 0}, "mean_difference": -1.2, "mean_absolute_difference_as_percent_of_the_mean_size": 25.0, "mean_absolute_difference_in_changes_between_members_as_percent_of_their_mean_size": 28.6}, "LDA against r²SCAN+rVV10": {"on_each_member's_sign": {"agree": 2, "disagree": 0}, "on_each_pair's_order": {"agree": 1, "disagree": 0}, "mean_difference": 1.05, "mean_absolute_difference_as_percent_of_the_mean_size": 21.9, "mean_absolute_difference_in_changes_between_members_as_percent_of_their_mean_size": 92.9}}}, {"quantity": "1000 over the mean static permittivity", "methods_and_checks": ["DFT in VASP at 0 K, in small ordered cells, from structures that the learned potential PET-MAD proposed. Each functional has its own relaxations. A ferroelectric cell's permittivity is that of one frozen domain. So a dopant or strain that makes it more polar can lower it here, and yet raise it at room temperature, by bringing the Curie point nearer. No such permittivity has a check against measurements. Of the checks against measurements that bear on such cells, r²SCAN+rVV10 passed 1 and missed 4, as the members' records say. It missed the check of changes with doping and alloying. A doped cell is one arrangement in one shape of cell, either of which can decide the sign of a change. Undoped rutile TiO₂ is much too soft here. Its permittivity in r²SCAN+rVV10 is about 270 along a and 440 along c, against a measured 90 and 167 at room temperature, and 115 and 251 at 4 K (Samara and Peercy). So it probably turns polar too readily with strain or dopants. In PBEsol even the stress-free crystal distorts, by its vibration at (½, ½, ¼), which the real one doesn't."], "members": [{"member": "(001)", "r²SCAN+rVV10": 5.0, "PBEsol": 4.1, "LDA": 5.4}, {"member": "(110)", "note": "Its own record lists a doubt.", "r²SCAN+rVV10": 5.0, "PBEsol": 4.1, "LDA": 5.4}], "agreement": {"margin": 0.3, "all methods": {"on_each_member's_sign": {"agree": 2, "disagree": 0}, "on_each_pair's_order": {"agree": 0, "disagree": 0, "too_close_to_tell": 1}}, "PBEsol against r²SCAN+rVV10": {"on_each_member's_sign": {"agree": 2, "disagree": 0}, "on_each_pair's_order": {"agree": 0, "disagree": 0, "too_close_to_tell": 1}, "mean_difference": -0.9, "mean_absolute_difference_as_percent_of_the_mean_size": 18.0, "mean_absolute_difference_in_changes_between_members_as_percent_of_their_mean_size": null}, "LDA against r²SCAN+rVV10": {"on_each_member's_sign": {"agree": 2, "disagree": 0}, "on_each_pair's_order": {"agree": 0, "disagree": 0, "too_close_to_tell": 1}, "mean_difference": 0.4, "mean_absolute_difference_as_percent_of_the_mean_size": 8.0, "mean_absolute_difference_in_changes_between_members_as_percent_of_their_mean_size": null}}}, {"quantity": "the permittivity between fields of ±1 MV/cm normal to the film", "methods_and_checks": ["DFT in VASP at 0 K, in small ordered cells, from structures that the learned potential PET-MAD proposed. Each functional has its own relaxations. Of the checks against measurements that bear on such cells, r²SCAN+rVV10 passed none and missed 1, as the members' records say. A doped cell is one arrangement in one shape of cell, either of which can decide the sign of a change."], "members": [{"member": "(001)", "r²SCAN+rVV10": 212.0, "PBEsol": 251.0, "LDA": 202.0}, {"member": "(110)", "note": "Its own record lists a doubt.", "r²SCAN+rVV10": 140.0, "PBEsol": 155.0, "LDA": 124.0}], "agreement": {"margin": 6.1, "all methods": {"on_each_member's_sign": {"agree": 2, "disagree": 0}, "on_each_pair's_order": {"agree": 1, "disagree": 0}}, "PBEsol against r²SCAN+rVV10": {"on_each_member's_sign": {"agree": 2, "disagree": 0}, "on_each_pair's_order": {"agree": 1, "disagree": 0}, "mean_difference": 27.0, "mean_absolute_difference_as_percent_of_the_mean_size": 15.3, "mean_absolute_difference_in_changes_between_members_as_percent_of_their_mean_size": 33.3}, "LDA against r²SCAN+rVV10": {"on_each_member's_sign": {"agree": 2, "disagree": 0}, "on_each_pair's_order": {"agree": 1, "disagree": 0}, "mean_difference": -13.0, "mean_absolute_difference_as_percent_of_the_mean_size": 7.4, "mean_absolute_difference_in_changes_between_members_as_percent_of_their_mean_size": 8.3}}}, {"quantity": "the gap, in eV", "methods_and_checks": ["DFT in VASP at 0 K, in small ordered cells, from structures that the learned potential PET-MAD proposed. Each functional has its own relaxations, but for the hybrids and any G₀W₀, which are on the r²SCAN+rVV10 structures. Of the checks against measurements that bear on such cells, HSE06 passed 1 and missed none, as the members' records say. A doped cell is one arrangement in one shape of cell, either of which can decide the sign of a change."], "members": [{"member": "(001)", "r²SCAN+rVV10": 2.34, "PBEsol": 1.99, "LDA": 1.94, "HSE06": 3.54, "dielectric-dependent hybrid": 3.23}, {"member": "(110)", "note": "Its own record lists a doubt.", "r²SCAN+rVV10": 2.34, "PBEsol": 1.99, "LDA": 1.94, "HSE06": 3.54, "dielectric-dependent hybrid": 3.23}], "agreement": {"margin": 0.02, "all methods": {"on_each_member's_sign": {"agree": 2, "disagree": 0}, "on_each_pair's_order": {"agree": 0, "disagree": 0, "too_close_to_tell": 1}}, "PBEsol against r²SCAN+rVV10": {"on_each_member's_sign": {"agree": 2, "disagree": 0}, "on_each_pair's_order": {"agree": 0, "disagree": 0, "too_close_to_tell": 1}, "mean_difference": -0.35, "mean_absolute_difference_as_percent_of_the_mean_size": 15.0, "mean_absolute_difference_in_changes_between_members_as_percent_of_their_mean_size": null}, "LDA against r²SCAN+rVV10": {"on_each_member's_sign": {"agree": 2, "disagree": 0}, "on_each_pair's_order": {"agree": 0, "disagree": 0, "too_close_to_tell": 1}, "mean_difference": -0.4, "mean_absolute_difference_as_percent_of_the_mean_size": 17.1, "mean_absolute_difference_in_changes_between_members_as_percent_of_their_mean_size": null}, "HSE06 against r²SCAN+rVV10": {"on_each_member's_sign": {"agree": 2, "disagree": 0}, "on_each_pair's_order": {"agree": 0, "disagree": 0, "too_close_to_tell": 1}, "mean_difference": 1.2, "mean_absolute_difference_as_percent_of_the_mean_size": 51.3, "mean_absolute_difference_in_changes_between_members_as_percent_of_their_mean_size": null}, "dielectric-dependent hybrid against r²SCAN+rVV10": {"on_each_member's_sign": {"agree": 2, "disagree": 0}, "on_each_pair's_order": {"agree": 0, "disagree": 0, "too_close_to_tell": 1}, "mean_difference": 0.89, "mean_absolute_difference_as_percent_of_the_mean_size": 38.0, "mean_absolute_difference_in_changes_between_members_as_percent_of_their_mean_size": null}}}]}